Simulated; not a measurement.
{"formula": "RbTlCr2O8", "space_group": "P-3", "property": "spin–orbit splittings at the band edges", "method": {"name": "r²SCAN with spin–orbit coupling", "program": "dft", "known_error": "In our tests on 11 semiconductors with no atom heavier than tellurium, r²SCAN's split-off energies were typically 5% under the measured ones (in Carrier and Wei, arXiv:cond-mat/0403409), while its gaps are usually too narrow, and its spin splittings have had only one test against measurement (Sakano et al., arXiv:1205.3005)."}, "notes": ["The bands, and so the gap, were made self-consistent with spin–orbit coupling, with no atom moved.", "The crystal has an inversion, which with time reversal keeps every level twofold, so no band's spins are split.", "Coordinates of k are in the reciprocal axes of the conventional cell.", "The remaining notes are on the crystal's structure and ground state.", "The gap in r²SCAN is typically 20 to 30% too narrow, by our tests."], "values": {"r²SCAN_gap_without_the_coupling_eV": 2.43, "r²SCAN_gap_with_the_coupling_eV": 2.42, "valence_top_at": "A", "conduction_bottom_at": "near k = (0.66, −0.34, 0.26)", "valence_spin_splitting_meV": 0, "valence_spin_splitting_coefficient_α_eV_Å": 0, "conduction_spin_splitting_meV": 0, "conduction_spin_splitting_coefficient_α_eV_Å": 0}, "structure": {"cell": {"a": 5.302, "c": 8.104}, "sites": [["Rb", "1a", 0, 0, 0], ["Tl", "1b", 0, 0, 0.5], ["Cr", "2d", "1/3", "2/3", 0.2651], ["O", "2d", "1/3", "2/3", 0.0679], ["O", "6g", 0.0581, 0.3524, 0.3291]], "relaxed_in": "r²SCAN", "starting_structure": "a calculated one from the Alexandria database"}, "ground_state": {"method": "r²SCAN", "program": "dft", "energy_above_hull_meV_per_atom": 1, "magnetic_order": "none"}, "notes_on_the_results": {"notes": ["Without the coupling, neither edge is a threefold level that lies clear of the other bands, so no split-off energy is given."]}, "run_times": {"this_property": ["r²SCAN+SOC single point with band energies (12 atoms, 48 k-points, with a search for the band edges over many further k-points): 7 s on 16 vCPUs (Intel Xeon)."]}}